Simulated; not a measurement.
{"formula": "Sc2AlSi2", "space_group": "C2/m", "property": "electric field gradients and quadrupole couplings", "method": {"name": "r²SCAN", "program": "dft", "known_error": "In our tests on 74 crystals, 83 quadrupole couplings of various elements lay typically 10% from the measured ones, and within 25% four times in five, though small ones can be far off."}, "notes": ["The gradients are for atoms at rest. Vzz is the tensor's principal value of largest size. A coupling is the size of eQVzz/h, for the isotope's tabulated quadrupole moment Q (Stone, IAEA, INDC(NDS)-0833, 2021). A site's number counts its element's sites in the structure's order."], "caution": "Some of these results are doubtful; see the notes after them.", "values": {"sites": {"Sc1": {"Vzz_1e21_V_per_m2": -1.81, "asymmetry": 0.13, "isotope": "45Sc", "quadrupole_coupling_size_MHz": 9.62, "highest_NQR_line_MHz": 2.06}, "Sc2": {"Vzz_1e21_V_per_m2": -0.54, "asymmetry": 0.99, "isotope": "45Sc", "quadrupole_coupling_size_MHz": 2.85, "highest_NQR_line_MHz": 0.547}, "Al": {"Vzz_1e21_V_per_m2": 0.94, "asymmetry": 0.72, "Vzz_axis": "at 67° to its shortest bond (to Si)", "isotope": "27Al", "quadrupole_coupling_size_MHz": 3.32, "highest_NQR_line_MHz": 0.92}, "Si1": {"Vzz_1e21_V_per_m2": 2.99, "asymmetry": 0.11}, "Si2": {"Vzz_1e21_V_per_m2": -2.34, "asymmetry": 0.66}}}, "structure": {"cell": {"a": 10.253, "b": 4.008, "c": 9.494, "beta": 115.81}, "sites": [["Sc", "4i", 0.0091, 0, 0.1779], ["Sc", "4i", 0.1856, 0, 0.6045], ["Al", "4i", 0.2887, 0, 0.1595], ["Si", "4i", 0.3668, 0, 0.9338], ["Si", "4i", 0.4649, 0, 0.6046]], "relaxed_in": "r²SCAN", "starting_structure": "a calculated one from the Alexandria database"}, "ground_state": {"method": "r²SCAN", "program": "dft", "energy_above_hull_meV_per_atom": 69, "magnetic_order": "none"}, "notes_on_the_results": {"notes": ["By Löwdin's projections, Al's p orbital along the axis of Vzz holds 0.74 electrons, and the two across it 0.79 each on average. These counts move charge from anions to cations, so they compare only between sites with like neighbours, and to about 0.03 electron. In our tests an imbalance of under 0.2 electron followed the gradient poorly.", "At Sc1, Sc2, Si1 and Si2, a coarser mesh of k-points may change the gradient by up to a quarter, or by 0.04 × 10²¹ V/m² where it is small.", "Where the asymmetry is near 1, Vzz's sign and axis say little.", "The remaining notes are on the crystal's structure and ground state.", "The crystal lies 69 meV per atom above another structure of this formula, one from the Materials Project in space group P4/mbm."]}, "run_times": {"this_property": ["r²SCAN single point with electric field gradients, 2 runs (10 atoms): 15 s (1,152 k-points) and 38 s (2,240 k-points) on 16 vCPUs (Intel Xeon).", "r²SCAN single point (10 atoms, 540 k-points): 12 s on 16 vCPUs (Intel Xeon).", "Together these used 17 vCPU-minutes."]}}